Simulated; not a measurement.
{"formula": "Hf2WFe5B2", "space_group": "P4/mbm", "property": "magnetocrystalline anisotropy and orbital moments", "method": {"name": "r²SCAN with spin–orbit coupling, in the projected form, by second variation, summed by tetrahedra, without the spins' canting", "program": "dft", "known_error": "On 20 ferromagnetic metals in our tests, given their measured structures and orders, it had the measured easy direction for 16 and the anisotropy constant within a factor of two for 10, but another order can reverse its sign. r²SCAN has no unique form for spins that can tilt. On 60 random magnets with small cells, in the DFT code but with smearing, older PAW data and coarser k-meshes, the spin–orbit part in its multicollinear form, which we trust less, differed from the projected form's by a median of 21%, and had the other sign for 6."}, "notes": ["With so heavy an element, second variation can be a third off a self-consistent result.", "The anisotropy is for 0 K, and includes the dipolar energy. We haven't tested the orbital moments against measurements.", "The remaining notes are on the crystal's structure and ground state.", "r²SCAN puts the magnetic metals Cr, Fe and Co too low in energy beside many of their compounds, so one that has been made can seem unstable, most of all where that element is among its competing phases."], "caution": "The crystal's structure or ground state is in some doubt; see the notes after the results.", "structure": {"cell": {"a": 8.828, "c": 2.946}, "sites": [["Hf", "4g", 0.1749, 0.6749, 0], ["W", "2a", 0, 0, 0], ["Fe", "2c", 0, 0.5, 0.5], ["Fe", "8j", 0.0688, 0.2188, 0.5], ["B", "4g", 0.3819, 0.8819, 0]], "relaxed_in": "r²SCAN", "starting_structure": "a calculated one from the Alexandria database"}, "values": {"anisotropy_constant_MJ_per_m3": 0.079, "anisotropy_energy_meV_per_magnetic_atom": 0.057, "easy_axis": "c", "direction_is_clear_of_the_k_point_error": true, "orbital_moments_μB": {"spins along c": {"Fe1": 0.008, "Fe2": 0.006}, "spins along a": {"Fe1": 0.006, "Fe2": 0.002}}}, "ground_state": {"method": "r²SCAN", "program": "dft", "energy_above_hull_meV_per_atom": 160, "magnetic_order": "antiferromagnetic", "kind_of_order_is_decided_in_this_method": false}, "notes_on_the_results": {"notes": ["In the calculated order, spins are parallel out to 5.89 Å, and opposed in all of the Fe1–Fe1 pairs at 6.24 Å and in all at 6.90 Å. An element's sites are numbered as they come in the structure. The real crystal's pattern can be another.", "Spin–orbit coupling is added to the collinear state by second variation. In r²SCAN the spin moments within atomic spheres are Fe1 ±0.49, Fe2 ±0.14 μB.", "The easy axis is c. Spins at right angles to it, along a, cost 0.057 meV per magnetic atom more, so K = 0.079 MJ/m³, to within about 0.003 from the k-points and how they are summed.", "In meV per magnetic atom, the energy along a less that along c is made of +0.053 from spin–orbit coupling in second variation with smearing, +0.001 from removing the smearing and +0.002 from the dipolar fields between the atoms (without a sample's shape). Half the change in each element's spin–orbit energy is Hf +0.010, W +0.021, Fe +0.021, B +0.000. That splits what two elements cause together equally between them, and would add up to the first part if second order were exact.", "Orbital moments are means over a site's atoms, projected on orthogonalised (Löwdin) atomic orbitals, in second variation, and positive where parallel to the atom's spin.", "The dipolar part is summed over the spin density of the run without spin–orbit coupling. It leaves out each atom's field on itself, taking an atom to be all the points that lie nearest to it.", "In its projected form, r²SCAN sees the spin density only along the direction that is being tested, so a tilt of the spins away from that direction has no exchange field. Symmetry lets the spins cant when they lie along some of these directions. The projected form leaves out the energy of that canting, which can exceed the whole anisotropy, and reverse its sign.", "The finest k-mesh has 1,296 points. The directions' energies are summed on it by tetrahedra, which have no smearing but converge more slowly with the k-mesh. The density, the spin and orbital moments and the elements' shares have a Gaussian smearing of 0.1 eV. The PAW data and the cutoff, of 561 eV, are the defaults of the DFT code.", "The remaining notes are on the crystal's structure and ground state.", "The magnetic order is undecided, since the lowest states are too close to rank with confidence. DFT often gives a metal weak moments that the real one lacks, so this one's may not be real."]}, "run_times": {"this_property": ["r²SCAN single point (20 atoms, 162 k-points, spin-polarised): 1.7 min on 8 vCPUs (Intel Xeon).", "NumPy and SciPy, dipolar sum over the spin density: 16 s on 8 vCPUs (Intel Xeon).", "r²SCAN single point with force-theorem magnetic anisotropy, continued from the converged state (20 atoms, 162 k-points, 1,296-point k-mesh for the non-self-consistent bands, spin-polarised): 16 min on 8 vCPUs (Intel Xeon).", "Together these used 2.3 vCPU-hours."]}}